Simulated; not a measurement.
{"formula": "SiAs", "space_group": "C2/m", "property": "point defect", "of": {"defect": "Te on As's site", "site": ["As", "4i", 0.0383, 0, 0.322]}, "method": {"name": "r²SCAN+rVV10 supercell at one k-point, searched from several starting structures in PBEsol, corrected for its size, and set against HSE06's band edges", "program": "VASP 6.6.1, with our DFT code for the band edges and the permittivity, and pydefect 0.10.1 for the correction", "known_error": "Twenty donors' levels were 0.15 eV from measured ones on average, but the seven deeper than 0.1 eV were 0.4 off and the worst 1.4; formation energies were 0.5 eV off for Schottky and Frenkel pairs, nearly all in halides, and a like calculation of neutral oxygen vacancies was 0.8 eV off."}, "notes": ["Only the nearest neighbours are listed, so longer bonds may be left out.", "The remaining notes are on the crystal's structure and ground state.", "The gap in r²SCAN+rVV10 is typically 20 to 30% too narrow, by our tests."], "caution": "Some of these results are doubtful; see the notes after them.", "structure": {"cell": {"a": 16.235, "b": 3.67, "c": 9.63, "beta": 107.04}, "sites": [["Si", "4i", 0.0665, 0, 0.0901], ["Si", "4i", 0.2629, 0, 0.7063], ["Si", "4i", 0.368, 0, 0.5853], ["As", "4i", 0.0383, 0, 0.322], ["As", "4i", 0.3342, 0, 0.3282], ["As", "4i", 0.3496, 0, 0.9524]], "relaxed_in": "r²SCAN+rVV10", "starting_structure": "a calculated one from the Open Quantum Materials Database"}, "values": {"host_band_gap_eV": 1.52, "stable_charges": [1, -1], "transition_levels": [{"charges": "+1/-1", "above_valence_band_eV": 1.19, "below_conduction_band_eV": 0.33}], "formation_energy_with_fermi_level_at_valence_band_top_eV": {"+1": 0.05, "-1": 2.43}, "formation_energy_with_fermi_level_in_mid_gap_eV": 0.81, "growth_for_these_energies": {"favours_the_defect": "most", "chemical_potentials_from_elements_at_0_K_eV": {"Te": -0.16, "As": -0.23}, "in_equilibrium_with": ["elemental Si", "solid Si₂Te₃ from our own calculations"]}}, "ground_state": {"method": "r²SCAN+rVV10", "program": "our DFT code", "energy_above_hull_meV_per_atom": 0, "magnetic_order": "none"}, "notes_on_the_results": {"notes": ["Charges from +1 to −1 were calculated, in a supercell of 48 atoms whose images lie 9.8 Å apart. There, at one mean-value k-point, away from Γ, VASP relaxed eleven defect structures with PBEsol, and then, with r²SCAN+rVV10, the best at each charge that the defect held. A relaxation stops, often at its first step in the second functional, once it is predicted to gain under 4 meV more in the first or 8 meV in the second, and that gain is counted. One that runs out of steps may have up to 50 meV left. The size correction (after Kumagai and Oba) uses a static permittivity of 7.7 to 11.7 by axis. Of three sites it is on the one that is lowest at a charge of +1, by 0.08 and 0.10 eV in PBEsol. Its other charges were started only there, and on another site its levels may differ.", "Aligned by the mean electrostatic potential, HSE06's valence-band top lies 0.18 eV below r²SCAN+rVV10's, and its conduction-band bottom 0.20 eV above r²SCAN+rVV10's, whose gap is 1.15 eV with the supercell's settings. Unless it is said below, a deep level stays put while those edges move, so its depth changes by that edge's shift.", "The level (+1/−1) takes more than one electron at once (negative U), and there the charge 0 lies 0.28 eV higher by a hydrogen-like estimate.", "At a charge of +1, it has 3 Si at 2.59 to 2.63 Å, where As had 3 Si at 2.39 Å. At a charge of −1, it has 2 Si at 2.51 to 2.54 Å, where As had 3 Si at 2.39 Å (of which 1 Si is now 3.35 Å away), and one Si atom has moved 1.0 Å away from the defect's site."]}, "run_times": {"this_property": ["Our DFT code, r²SCAN single point, 2 runs (12 atoms): 6 s (36 k-points) and 26 s (144 k-points) on 4 vCPUs (Intel Xeon).", "Our DFT code, r²SCAN single point with band energies, 5 runs (12 atoms): from 7 s (36 k-points, bands at 15 k-points) to 22 s (36 k-points, bands at 90 k-points) on 4 vCPUs, summing to 61 s.", "Our DFT code, HSE06 single point with band energies (12 atoms, 60 k-points, bands at 4 k-points): 1.9 min on 16 vCPUs (AMD EPYC).", "Our DFT code, r²SCAN DFPT Γ-point phonons, permittivity and Born charges with their ground state (12 atoms, 96 k-points, further k-points of its own for the field's response): 77 s on 16 vCPUs (AMD EPYC).", "pydefect, finite-size charge corrections, 10 runs: 2 to 3 s each on 4 vCPUs (AMD EPYC), summing to 22 s.", "Its runs, timed or not, include those on the perfect crystal, and any on an element, but not those behind its hull of competing phases."]}}